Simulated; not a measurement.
{"formula": "C26H6F4N4S4", "space_group": "P-1", "property": "Bader charges", "method": {"name": "r²SCAN+rVV10, with Bader's analysis of the density", "program": "our DFT code", "known_error": "In our tests on over 100 crystals, our DFT code's and VASP's mean charges of an element differed by 0.01 e in the median, and by about 0.3 e at most, in perchlorates, where our DFT code's match a calculation with all the electrons."}, "notes": ["Sites are numbered by element in the order of the structure's list, and are given only where an element's atoms differ by 0.05 e or more.", "A Bader charge is not an oxidation state: in a salt it's usually smaller, and in an alloy it also counts how the atoms share the space.", "Our own script averages the atoms' charges, and gives any maximum of the density on a bond between two like atoms of a non-metal or metalloid to those atoms."], "caution": "The crystal's structure or ground state is in some doubt; see the notes after the results.", "values": {"mean_charges_e": {"C": 0.21, "H": 0.13, "N": -1.22, "S": 0.32, "F": -0.67}, "charges_of_unlike_sites_e": {"C1": 0.66, "C2": 0.65, "C3": 0.09, "C4": 0.22, "C5": 0.97, "C6": 0.97, "C7": -0.25, "C8": 0.05, "C9": -0.19, "C10": -0.21, "C11": 0.02, "C12": -0.21, "C13": 0.02}, "mean_basin_volumes_Å3": {"C": 9.4, "H": 6.5, "N": 22.1, "S": 24.8, "F": 14.4}}, "structure": {"cell": {"a": 7.628, "b": 7.768, "c": 9.337, "alpha": 99.32, "beta": 100.78, "gamma": 94.98}, "sites": [["C", "2i", 0.0256, 0.0551, 0.3708], ["C", "2i", 0.0358, 0.8348, 0.526], ["C", "2i", 0.0656, 0.8832, 0.3907], ["C", "2i", 0.1317, 0.7718, 0.2858], ["C", "2i", 0.1609, 0.8157, 0.1501], ["C", "2i", 0.1843, 0.6052, 0.3044], ["C", "2i", 0.2605, 0.4064, 0.9074], ["C", "2i", 0.2826, 0.2418, 0.9391], ["C", "2i", 0.3486, 0.1395, 0.8267], ["C", "2i", 0.3747, 0.2277, 0.7116], ["C", "2i", 0.4387, 0.1265, 0.5964], ["C", "2i", 0.4645, 0.9556, 0.6307], ["C", "2i", 0.4738, 0.1699, 0.4637], ["H", "2i", 0.2145, 0.5141, 0.9733], ["H", "2i", 0.2513, 0.199, 0.0369], ["H", "2i", 0.4513, 0.2976, 0.4361], ["N", "2i", 0.1906, 0.8384, 0.0369], ["N", "2i", 0.237, 0.4703, 0.3094], ["S", "2i", 0.3193, 0.4384, 0.7437], ["S", "2i", 0.4049, 0.9266, 0.7979], ["F", "2i", 0.0481, 0.1085, 0.2473], ["F", "2i", 0.0695, 0.6769, 0.5519]], "relaxed_in": "r²SCAN+rVV10", "starting_structure": "a measured one from the Crystallography Open Database"}, "ground_state": {"method": "r²SCAN+rVV10", "program": "our DFT code", "energy_above_hull_meV_per_atom": 400, "magnetic_order": "none"}, "notes_on_the_results": {"notes": ["The remaining notes are on the crystal's structure and ground state.", "Its volume ends 6% smaller than in the measured structure from which it began. The calculation leaves out thermal and zero-point expansion.", "In r²SCAN+rVV10, a gap as narrow as this crystal's is often half the real one, or less."]}, "run_times": {"this_property": ["Our DFT code, r²SCAN+rVV10 single point with Bader charges (44 atoms, 75 k-points): 39 s on 16 vCPUs (AMD EPYC)."]}}